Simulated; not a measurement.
{"series": "Responses to fields and strains: HfO2 with 4 Gd on cation sites and 2 anion vacancies, in a cell of 32 formula units, as a (001) film", "what_changes": "the strain", "about": "These values are gathered from the members' own records, and the series may have further members that aren't given here. A pair of members is compared in the methods that have both. The methods disagree on it if two put it in opposite orders, each by more than any stated margin, and it's otherwise too close to tell if one is within that margin. Signs are counted likewise. A percentage is null where the mean size is within the margin. Agreement between methods doesn't show that they're right.", "quantities": [{"quantity": "the polar phase's static permittivity normal to the film", "methods_and_checks": ["DFT, for one domain at 0 K, from structures that the learned potential PET-MAD proposed. Each functional has its own relaxations. Against measurements, the static permittivity of stress-free cells in r²SCAN+rVV10 had errors of −31 to +145% (8 values) in HfO2 and its alloys and −11 to +27% (6 values) in ZrO2 and its alloys."], "members": [{"member": "-2%", "r²SCAN+rVV10": 23.3, "r²SCAN": 23.9, "PBEsol": 24.6, "LDA": 24.3}, {"member": "0%", "r²SCAN+rVV10": 24.2, "r²SCAN": 24.1, "PBEsol": 25.8, "LDA": 24.4}, {"member": "2%", "r²SCAN+rVV10": 27.0, "PBEsol": 29.0, "LDA": 24.5}], "agreement": {"margin": 0.2, "all methods": {"on_each_member's_sign": {"agree": 3, "disagree": 0}, "on_each_pair's_order": {"agree": 0, "disagree": 0, "too_close_to_tell": 3}}, "PBEsol against r²SCAN+rVV10": {"on_each_member's_sign": {"agree": 3, "disagree": 0}, "on_each_pair's_order": {"agree": 3, "disagree": 0}, "mean_difference": 1.63, "mean_absolute_difference_as_percent_of_the_mean_size": 6.6, "mean_absolute_difference_in_changes_between_members_as_percent_of_their_mean_size": 18.9}, "LDA against r²SCAN+rVV10": {"on_each_member's_sign": {"agree": 3, "disagree": 0}, "on_each_pair's_order": {"agree": 0, "disagree": 0, "too_close_to_tell": 3}, "mean_difference": -0.433, "mean_absolute_difference_as_percent_of_the_mean_size": 5.0, "mean_absolute_difference_in_changes_between_members_as_percent_of_their_mean_size": 94.6}, "r²SCAN against r²SCAN+rVV10": {"on_each_member's_sign": {"agree": 2, "disagree": 0}, "on_each_pair's_order": {"agree": 0, "disagree": 0, "too_close_to_tell": 1}, "mean_difference": 0.25, "mean_absolute_difference_as_percent_of_the_mean_size": 1.5, "mean_absolute_difference_in_changes_between_members_as_percent_of_their_mean_size": 77.8}}}, {"quantity": "the polar phase's e33, in C/m²", "methods_and_checks": ["DFT, for one domain at 0 K, from structures that the learned potential PET-MAD proposed. Each functional has its own relaxations. Signs are for an axis along the polarisation, as counted from the fluorite structure. This quantity wasn't checked against measurements in HfO2 or ZrO2."], "members": [{"member": "-2%", "r²SCAN": -0.3, "PBEsol": -0.43, "LDA": -0.62}, {"member": "0%", "r²SCAN": -0.85, "PBEsol": -0.78, "LDA": -0.94}, {"member": "2%", "PBEsol": -2.31, "LDA": -1.62}]}, {"quantity": "the polar phase's d33 with its plane clamped, in pm/V", "methods_and_checks": ["DFT, for one domain at 0 K, from structures that the learned potential PET-MAD proposed. Each functional has its own relaxations. Signs are for an axis along the polarisation, as counted from the fluorite structure. This quantity wasn't checked against measurements in HfO2 or ZrO2."], "members": [{"member": "-2%", "r²SCAN": -0.63, "PBEsol": -1.03, "LDA": -1.42}, {"member": "0%", "r²SCAN": -2.15, "PBEsol": -1.87, "LDA": -2.3}, {"member": "2%", "note": "Its own record lists a doubt. The polar phase's softest strain has a modulus of 34 GPa in r²SCAN+rVV10, 27 GPa in PBEsol and 58 GPa in LDA, so the constants d that involve it are uncertain.", "PBEsol": -11.13, "LDA": -4.61}]}, {"quantity": "the monoclinic phase's static permittivity normal to the film, with its long axis (when stress-free) along the film's normal and its twofold axis in the film's plane", "methods_and_checks": ["DFT, for one domain at 0 K, from structures that the learned potential PET-MAD proposed. Each functional has its own relaxations. Against measurements, the static permittivity of stress-free cells in r²SCAN+rVV10 had errors of −31 to +145% (8 values) in HfO2 and its alloys and −11 to +27% (6 values) in ZrO2 and its alloys."], "members": [{"member": "-2%", "r²SCAN+rVV10": 15.0, "r²SCAN": 15.3, "PBEsol": 15.6, "LDA": 14.9}, {"member": "0%", "r²SCAN+rVV10": 15.1, "r²SCAN": 15.5, "PBEsol": 15.8, "LDA": 15.0}], "agreement": {"margin": 0.2, "all methods": {"on_each_member's_sign": {"agree": 2, "disagree": 0}, "on_each_pair's_order": {"agree": 0, "disagree": 0, "too_close_to_tell": 1}}, "r²SCAN against r²SCAN+rVV10": {"on_each_member's_sign": {"agree": 2, "disagree": 0}, "on_each_pair's_order": {"agree": 0, "disagree": 0, "too_close_to_tell": 1}, "mean_difference": 0.35, "mean_absolute_difference_as_percent_of_the_mean_size": 2.3, "mean_absolute_difference_in_changes_between_members_as_percent_of_their_mean_size": null}, "PBEsol against r²SCAN+rVV10": {"on_each_member's_sign": {"agree": 2, "disagree": 0}, "on_each_pair's_order": {"agree": 0, "disagree": 0, "too_close_to_tell": 1}, "mean_difference": 0.65, "mean_absolute_difference_as_percent_of_the_mean_size": 4.3, "mean_absolute_difference_in_changes_between_members_as_percent_of_their_mean_size": null}, "LDA against r²SCAN+rVV10": {"on_each_member's_sign": {"agree": 2, "disagree": 0}, "on_each_pair's_order": {"agree": 0, "disagree": 0, "too_close_to_tell": 1}, "mean_difference": -0.1, "mean_absolute_difference_as_percent_of_the_mean_size": 0.7, "mean_absolute_difference_in_changes_between_members_as_percent_of_their_mean_size": null}}}, {"quantity": "the tetragonal phase's static permittivity normal to the film, with its fourfold axis in the film's plane", "methods_and_checks": ["DFT, for one domain at 0 K, from structures that the learned potential PET-MAD proposed. Each functional has its own relaxations. Against measurements, the static permittivity of stress-free cells in r²SCAN+rVV10 had errors of −31 to +145% (8 values) in HfO2 and its alloys and −11 to +27% (6 values) in ZrO2 and its alloys."], "members": [{"member": "0%", "note": "In every method the tetragonal cell has distorted with the cell's own period, and only 10 to 33% of the Hf and Zr that could have eight bonds keep them. That can halve its permittivity.", "r²SCAN": 28.6, "PBEsol": 29.4, "LDA": 29.8}, {"member": "2%", "note": "In every method the tetragonal cell has distorted with the cell's own period, and only 0 to 5% of the Hf and Zr that could have eight bonds keep them. That can halve its permittivity.", "r²SCAN+rVV10": 26.1, "r²SCAN": 26.0, "PBEsol": 25.6, "LDA": 24.7}]}]}